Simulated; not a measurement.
{"formula": "RbK2PuO5", "space_group": "Immm", "property": "magnetic ground state among collinear orders", "method": {"name": "r²SCAN+U (U = 1 eV on Pu)", "program": "dft", "known_error": "Our tests don't give its error for the magnetic order of a compound of Np or Pu, and it can choose the wrong order, or give one to a crystal that really has none."}, "notes": ["The moments are spins alone, and a site's is that within a sphere whose radius is about 0.4 of its atom's shortest bond.", "A label such as O2 counts that element's sites, in the structure's order.", "The values with spin–orbit coupling rest on a further run, with no atom moved and the spins started along c. All the others leave it out. A small change in an actinide's spin doesn't show that the coupling matters little.", "The moments on plutonium are the spins alone, without the orbital moment, which opposes the spin and is usually as large or larger. The real moments on plutonium, and their order, may be quite different, or they may vanish.", "With spin–orbit coupling a gap in r²SCAN+U is usually too narrow, so it needn't be nearer the real one than the gap without."], "caution": "Some of these results are doubtful; see the notes after them.", "structure": {"cell": {"a": 4.32, "b": 6.281, "c": 12.183}, "sites": [["Rb", "2a", 0, 0, 0], ["K", "4j", 0.5, 0, 0.2759], ["Pu", "2c", 0.5, 0.5, 0], ["O", "2d", 0.5, 0, 0.5], ["O", "8l", 0, 0.2148, 0.3867]], "relaxed_in": "r²SCAN+U (U = 1 eV on Pu)", "starting_structure": "a calculated one from the Alexandria database"}, "values": {"magnetic_order": "antiferromagnetic", "kind_of_order_is_decided_in_this_method": true, "net_moment_μB_per_formula_unit": 0.0, "site_moments_μB": {"Pu": [1.14, -1.14], "O2": [0.07, -0.07]}, "with_spin_orbit": {"sizes_of_spin_moments_μB": {"Pu": 1.07}}, "without_it_on_the_same_k_points": {"sizes_of_spin_moments_μB": {"Pu": 1.14}}, "list_of_orders": [{"order": "the ground state's order (spins opposed in all of the Pu–Pu pairs at 4.32 Å, all at 6.28 Å and half at 7.19 Å)", "energy_meV_per_magnetic_atom": -9.9}, {"order": "spins opposed in all of the Pu–Pu pairs at 4.32 Å, none at 6.28 Å and half at 7.19 Å", "energy_meV_per_magnetic_atom": -9.7}, {"order": "spins opposed in none of the Pu–Pu pairs at 4.32 Å, none at 6.28 Å and all at 7.19 Å", "energy_meV_per_magnetic_atom": -0.1}, {"order": "spins opposed in none of the Pu–Pu pairs at 4.32 Å, all at 6.28 Å and half at 7.19 Å", "energy_meV_per_magnetic_atom": 0.0}, {"order": "parallel spins", "energy_meV_per_magnetic_atom": 0}]}, "ground_state": {"method": "r²SCAN+U", "program": "dft", "energy_above_hull_meV_per_atom": 0}, "notes_on_the_results": {"notes": ["By their coarse meshes of k-points, the list's energies can be several meV off.", "Spins are opposed in all of the Pu–Pu pairs at 4.32 Å. The spins form alternating (110) layers, 3.6 Å apart. The pairs that O bridges at over 140° are Pu–O–Pu at 4.32 Å (180°), all opposed.", "This is the lowest state found from six collinear starts. The list's distances and energies, per Pu, are from rougher runs with fewer k-points, on the structure relaxed from parallel spins. With the full k-points, and relaxed only where that promised a gain, this state lies 9.8 meV per Pu below parallel spins. Relaxing this order promised next to no gain, so its structure is the one to which the parallel start relaxed. The list leaves out the state without moments, which lies at +932.", "The electrons with a U may settle in several states, and this is the lowest that a search found in this cell."]}}